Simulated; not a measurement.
{"formula": "Ba7ZnBi2O2", "space_group": "I4/mmm", "property": "orbital make-up of the electronic states", "method": {"name": "r²SCAN+rVV10, with Löwdin's projections of the states", "program": "our DFT code", "known_error": "In our tests on 61 crystals, our DFT code and VASP agreed within 0.05 eV on a centre and 1 point on a share nine times in ten, but another choice of orbitals often changes a share by 10 to 60% of itself, and typically moves a centre by 0.1 eV, or by 0.3 for an early metal's d and 0.7 for a metal's p."}, "notes": ["Our DFT code projects the states on free atoms' orbitals, made orthogonal by Löwdin's method, and our own script averages over energy, so counts and shares are approximate.", "A shell's centre is the mean energy of the middle 80% of its filled states, over all its element's atoms, and its marks are the means around their 10% and 90% points. Its count includes its share of the bonds, so a formally empty shell has one too.", "What a shell has below the lowest energy that is counted, as in the 2s bands of N, O and F, is left out, so its count can be short.", "In our tests against measurement (in arXiv:1505.05245 and arXiv:2007.11150), r²SCAN put the d states of Zn and Cd 1.6 to 3.2 eV too high.", "Densities of states are of both spins, and are converged to about 5%, except beside narrow peaks and in dips. Those at the Fermi level are averaged over about 0.1 eV, so beside a steep edge they take in its tail.", "The rest of the states lies in shells that aren't named, such as most elements' outer s, or in no orbital, as between the atoms. Most metals' empty p shells aren't projected on, so their neighbours' counts and shares take in part of that weight.", "The empty d shell of Ba is projected on for the shares, and not for the counts.", "The d shell of Ba is wide enough to take in part of the neighbours' states, so its weight at the Fermi level can be too high.", "These states are calculated without spin–orbit coupling, which would split Ba 5p and Bi 6p.", "The remaining notes are on the crystal's structure and ground state.", "r²SCAN+rVV10 can give a metal moments that are too large, or that the real one lacks, and can choose the wrong order."], "caution": "The crystal's structure or ground state is in some doubt; see the notes after the results.", "structure": {"cell": {"a": 5.374, "c": 28.839}, "sites": [["Ba", "2a", 0, 0, 0], ["Ba", "4e", 0, 0, 0.1983], ["Ba", "8g", 0, 0.5, 0.0939], ["Zn", "2b", 0, 0, 0.5], ["Bi", "4e", 0, 0, 0.3215], ["O", "4e", 0, 0, 0.096]], "relaxed_in": "r²SCAN+rVV10", "starting_structure": "a calculated one from the Alexandria database"}, "values": {"filled_shells": {"Ba 5p": {"electrons_per_atom": 5.9, "centre_eV": -14.54, "lower_mark_eV": -15.0, "upper_mark_eV": -14.0}, "Zn 3d": {"electrons_per_atom": 10.0, "centre_eV": -6.98, "lower_mark_eV": -7.0, "upper_mark_eV": -6.9}, "Bi 6s": {"electrons_per_atom": 1.8, "centre_eV": -10.61, "lower_mark_eV": -10.9, "upper_mark_eV": -10.6}, "Bi 6p": {"electrons_per_atom": 4.8, "centre_eV": -2.13, "lower_mark_eV": -2.7, "upper_mark_eV": -1.8}, "O 2p": {"electrons_per_atom": 5.3, "centre_eV": -4.08, "lower_mark_eV": -4.6, "upper_mark_eV": -3.4}}, "states_at_the_fermi_level_per_eV_per_atom": 0.18, "mean_states_per_eV_per_atom_in_ranges_from_the_fermi_level": {"−1.5 to 0 eV": 0.22, "−0.3 to 0 eV": 0.11, "0 to 0.3 eV": 0.62, "0 to 1.5 eV": 0.8}, "shares_at_the_fermi_level_percent": {"Ba 5d": 78, "Bi 6p": 4, "the rest": 18}, "states_at_the_fermi_level_per_eV_per_atom_of_its_element": {"Ba 5d": 0.24, "Zn 3d": 0.002, "Bi 6s": 0.004, "Bi 6p": 0.043, "O 2p": 0.004}}, "ground_state": {"method": "r²SCAN+rVV10", "program": "our DFT code", "energy_above_hull_meV_per_atom": 37, "magnetic_order": "ferromagnetic", "kind_of_order_is_decided_in_this_method": false}, "notes_on_the_results": {"notes": ["Energies are from the Fermi level, and states are counted down to −12 eV, or −17 for Ba 5p, Zn 3d and Bi 6s. A shell may have gaps between its marks, so its centre is a mean and needn't be a level. Weight in a distant band can pull a mark far out, and the centre too.", "Within 1.5 eV of the Fermi level the density of states, per eV and atom and averaged over about 0.1 eV, is highest (1.13) at +1.30 eV. Within 1.5 eV of the Fermi level it is lowest (0.035) at the lower end of that range.", "The remaining notes are on the crystal's structure and ground state.", "The magnetic order is undecided, since the lowest states are too close to rank with confidence.", "The ground state's bands, in r²SCAN+rVV10, touch or overlap only slightly, and that functional can close a real gap."]}, "run_times": {"this_property": ["Our DFT code, r²SCAN+rVV10 single point with density of states, 2 runs (12 atoms, 7×7×7 k-mesh, 13×13×13 k-mesh for the density of states, spin-polarised): 2.1 to 2.2 min each on 16 vCPUs (AMD EPYC).", "Of these, the runs added for the analysis of the shells (methods run: r²SCAN+rVV10) used 34 vCPU-minutes.", "Of these, the runs added for the analysis of the Fermi level (methods run: r²SCAN+rVV10) used 36 vCPU-minutes.", "A calculation may also rest on runs that weren't added for it."]}}